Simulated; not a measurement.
{"formula": "Ba3CaCu", "space_group": "Pm-3m", "property": "plasma frequency and Fermi velocity", "method": {"name": "r²SCAN", "program": "The DFT code and BoltzTraP2 26.3.1", "known_error": "In our tests on 28 metals, its plasma frequencies missed the measured ones by 13% in the median and were mostly too high, most of all in the magnets Fe and FeSn, at 1.7 and 2.6 times the measured."}, "notes": ["BoltzTraP2 interpolated the bands from 91 irreducible k-points. The sums over the Fermi surface are at 300 K, without spin–orbit coupling. The plasma frequency is Drude's, unscreened. All electrons are taken to have one mean free path λ, which isn't calculated. Correlations that make electrons heavier are left out."], "structure": {"cell": {"a": 6.383}, "sites": [["Ba", "3c", 0, 0.5, 0.5], ["Ca", "1a", 0, 0, 0], ["Cu", "1b", 0.5, 0.5, 0.5]], "relaxed_in": "r²SCAN", "starting_structure": "a calculated one from the Alexandria database"}, "values": {"plasma_frequency_eV": 2.38, "rms_fermi_velocity_1e5_m_per_s": 3.83, "resistivity_times_mean_free_path_1e-16_ohm_m2": 34.8}, "ground_state": {"method": "r²SCAN", "program": "dft", "energy_above_hull_meV_per_atom": 107, "magnetic_order": "none"}, "notes_on_the_results": {"notes": ["On their own k-mesh, these sums have 0.77 states per eV and atom at the Fermi level."]}, "run_times": {"this_property": ["r²SCAN single point with band energies, 3 runs (5 atoms, 256 k-points): from 14 s (bands at 20 k-points) to 18 s (bands at 44 k-points) on 4 vCPUs (Intel Xeon), summing to 48 s.", "r²SCAN single point with band energies, 2 runs (5 atoms, 256 k-points, bands at 320 k-points): 15 to 22 s each on 16 vCPUs (Intel Xeon).", "BoltzTraP2, band interpolation and Boltzmann transport, 3 runs (5 atoms, 6 bands): from 2 s (44 irreducible k-points) to 3 s (20 irreducible k-points) on 4 vCPUs (AMD EPYC), summing to 7 s.", "Together these used 14 vCPU-minutes."]}}